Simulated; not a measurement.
{"formula": "LaYPtGa", "space_group": "Amm2", "property": "Bader charges", "method": {"name": "r²SCAN, with Bader's analysis of the density", "program": "our DFT code", "known_error": "In our tests on over 100 crystals, our DFT code's and VASP's mean charges of an element differed by 0.01 e in the median, and by about 0.3 e at most, in perchlorates, where our DFT code's match a calculation with all the electrons."}, "notes": ["A Bader charge is not an oxidation state: in a salt it's usually smaller, and in an alloy it also counts how the atoms share the space.", "Our own script averages the atoms' charges, and gives any maximum of the density on a bond between two like atoms of a non-metal or metalloid to those atoms.", "Electrons between the atoms, as in an electride, count as an atom's unless the density has a maximum there.", "The values leave out spin–orbit coupling."], "values": {"mean_charges_e": {"La": 1.33, "Y": 1.63, "Pt": -1.96, "Ga": -1.01}, "mean_basin_volumes_Å3": {"La": 23.9, "Y": 17.7, "Pt": 32.2, "Ga": 25.8}}, "structure": {"cell": {"a": 4.454, "b": 4.314, "c": 10.368}, "sites": [["La", "2a", 0, 0, 0], ["Y", "2b", 0.5, 0, 0.2825], ["Pt", "2a", 0, 0, 0.7208], ["Ga", "2b", 0.5, 0, 0.5811]], "relaxed_in": "r²SCAN", "starting_structure": "a calculated one from the Alexandria database"}, "ground_state": {"method": "r²SCAN", "program": "our DFT code", "energy_above_hull_meV_per_atom": 74, "magnetic_order": "none"}, "run_times": {"this_property": ["Our DFT code, r²SCAN single point with Bader charges (4 atoms, 2,304 k-points): 52 s on 4 vCPUs (AMD EPYC)."]}}